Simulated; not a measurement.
{"formula": "Be4Te3Se", "space_group": "P-4m2", "property": "point defect", "of": {"defect": "Se vacancy"}, "method": {"name": "DD-RSH-CAM supercell at one k-point, with the atoms held where r²SCAN left them after a search in PBEsol, and corrected for its size", "program": "VASP 6.6.1, with our DFT code for the band gap and the permittivities, and pydefect 0.10.1 for the correction", "known_error": "Seven anion vacancies' levels were 0.2 eV from measured ones on average."}, "notes": ["Charges from +2 to −4 were calculated, in a supercell of 64 atoms whose images lie 11.1 Å apart. There, at one mean-value k-point, away from Γ, VASP relaxed 21 defect structures with PBEsol, and then, with r²SCAN, the best at each charge that the defect held. A relaxation stops, often at its first step in the second functional, once it is predicted to gain under 4 meV more in the first or 8 meV in the second, and that gain is counted. One that runs out of steps may have up to 50 meV left. The size correction (after Kumagai and Oba) uses a static permittivity of 8.1 to 8.2 by axis.", "VASP then ran DD-RSH-CAM on seven of the defect's structures and on the perfect cell, with the atoms held. Those are the states that were stable in r²SCAN or might become so, and the hybrid hasn't tested any other charge. The valence-band top is the perfect cell's highest level, moved by r²SCAN's step from its k-point to the true top, and the gap of 2.9 eV is DD-RSH-CAM's by our DFT code. These values leave out spin–orbit coupling, which narrows the ground state's gap by 0.28 eV. DD-RSH-CAM's share of exact exchange falls from 100% at short range to 15% at long range, which is the inverse of the crystal's electronic permittivity, and is half way between at 0.4 Å.", "The remaining notes are on the crystal's structure and ground state.", "The gap in r²SCAN is typically 20 to 30% too narrow, by our tests.", "With spin–orbit coupling a gap in r²SCAN is usually too narrow, so it needn't be nearer the real one than the gap without."], "caution": "Some of these results are doubtful; see the notes after them.", "structure": {"cell": {"a": 3.92, "c": 11.049}, "sites": [["Be", "2g", 0, 0.5, 0.13], ["Be", "2g", 0, 0.5, 0.6103], ["Te", "1a", 0, 0, 0], ["Te", "2f", 0.5, 0.5, 0.2595], ["Se", "1d", 0, 0, 0.5]], "relaxed_in": "r²SCAN", "starting_structure": "a calculated one, made by putting other elements into a structure from the Materials Project or the Crystallography Open Database and relaxing it with the learned potential PET-OMat"}, "values": {"host_band_gap_eV": 2.9, "stable_charges": [2, 1, 0, -2], "transition_levels": [{"charges": "+2/+1", "above_valence_band_eV": 1.59, "below_conduction_band_eV": 1.31}, {"charges": "+1/0", "above_valence_band_eV": 1.8, "below_conduction_band_eV": 1.11}, {"charges": "0/-2", "above_valence_band_eV": 2.3, "below_conduction_band_eV": 0.6}]}, "ground_state": {"method": "r²SCAN", "program": "our DFT code", "energy_above_hull_meV_per_atom": 28, "magnetic_order": "none"}, "notes_on_the_results": {"notes": ["As the Fermi level rises through the gap, the defect's charge goes from +2 to +1, then 0, then −2. (+2/+1) lies 1.59 eV above the valence-band top and 1.31 eV below the conduction-band bottom. (+1/0) lies 1.80 eV above the valence-band top and 1.11 eV below the conduction-band bottom. (0/−2) lies 2.30 eV above the valence-band top and 0.60 eV below the conduction-band bottom. It takes more than one electron at once (negative U), and there the charge −1 lies 0.24 eV higher.", "Counting from the valence-band top, the study from r²SCAN's energies, in HSE06's gap of 2.6 eV, has (+2/+1) at 1.36 eV; (+1/0) at 1.56 eV; (0/−2) at 2.12 eV. That puts (+2/+1) 1.27 eV, (+1/0) 1.07 eV and (0/−2) 0.51 eV below HSE06's conduction-band bottom.", "At a charge of +2, its 4 nearest Be (at first 2.31 Å away) move about 0.7 Å outwards. At a charge of +1, with one unpaired electron and 64% of the atoms' spin on four Be, its 4 nearest Be (at first 2.31 Å away) move about 0.4 Å outwards. At a charge of 0, its 4 nearest Be (at first 2.31 Å away) move by under 0.05 Å on average. At a charge of −2, one Be atom nearby moves 2.5 Å, into the empty site, and then has 3 Be at 2.06 to 2.33 Å.", "At a charge of −2 it has in effect become Be on Se's site beside a vacancy of Be. No barrier to that change was calculated, so a plain vacancy may persist, with other levels. Only the nearest neighbours are listed, so longer bonds may be left out.", "The charge +1 is stable by only 0.10 eV, which is within this method's error, so it may not be stable at all."]}, "run_times": {"this_property": ["Our DFT code, r²SCAN DFPT permittivity and Born charges with their ground state (8 atoms, 100 k-points, further k-points of its own for the field's response): 52 s on 4 vCPUs (AMD EPYC).", "Our DFT code, RPA@r²SCAN dielectric matrix at one q-point with its ground state (8 atoms, 4 k-points, 708 empty bands, 150 eV screening cutoff): 9 s on 16 vCPUs (AMD EPYC).", "Our DFT code, DD-RSH-CAM single point (8 atoms, 50 k-points): 30 s on 16 vCPUs (AMD EPYC).", "Our DFT code, DD-RSH-CAM's screened stand-in single point with band energies (8 atoms, 50 k-points, bands at 3 k-points): 43 s on 16 vCPUs (AMD EPYC).", "Our DFT code, r²SCAN single point (8 atoms, 50 k-points): 6 s on 4 vCPUs (AMD EPYC).", "Our DFT code, HSE06 single point with band energies (8 atoms, 50 k-points, bands at 3 k-points): 40 s on 16 vCPUs (AMD EPYC).", "Our DFT code, r²SCAN single point with band energies (8 atoms, 128 k-points, bands at 4 k-points): 10 s on 4 vCPUs (AMD EPYC).", "Our DFT code, r²SCAN DFPT Γ-point phonons, permittivity and Born charges with their ground state (8 atoms, 100 k-points, further k-points of its own for the field's response): 30 s on 16 vCPUs (AMD EPYC).", "pydefect, finite-size charge corrections, 29 runs: 2 to 3 s each on 4 vCPUs (AMD EPYC), summing to 73 s.", "Its runs, timed or not, include those on the perfect crystal, and the semilocal search for the defect's structures."]}}